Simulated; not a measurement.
{"formula": "AsSe2", "space_group": "C2/m", "property": "orbital make-up of the electronic states", "method": {"name": "r²SCAN+rVV10, with Löwdin's projections of the states", "program": "our DFT code", "known_error": "In our tests on 61 crystals, our DFT code and VASP agreed within 0.05 eV on a centre and 1 point on a share nine times in ten, but another choice of orbitals often changes a share by 10 to 60% of itself, and typically moves a centre by 0.1 eV, or by 0.3 for an early metal's d and 0.7 for a metal's p."}, "notes": ["Our DFT code projects the states on free atoms' orbitals, made orthogonal by Löwdin's method, and our own script averages over energy, so counts and shares are approximate.", "A shell's centre is the mean energy of the middle 80% of its filled states, over all its element's atoms, and its marks are the means around their 10% and 90% points. Its count includes its share of the bonds, so a formally empty shell has one too.", "Energies are from the valence-band top, and states are counted down to −17 eV. A shell may have gaps between its marks, so its centre is a mean and needn't be a level. Weight in a distant band can pull a mark far out, and the centre too.", "The shares of the highest filled and the lowest empty state are means over any states that are degenerate with them. Those within 0.3 eV can differ, since a flatter band nearby can outweigh that state.", "The rest of the states lies in shells that aren't named, such as most elements' outer s, or in no orbital, as between the atoms.", "These states are calculated without spin–orbit coupling, which would split Se 4p."], "caution": "The crystal's structure or ground state is in some doubt; see the notes after the results.", "values": {"filled_shells": {"As 4s": {"electrons_per_atom": 1.9, "centre_eV": -10.51, "lower_mark_eV": -15.0, "upper_mark_eV": -3.0}, "As 4p": {"electrons_per_atom": 2.8, "centre_eV": null, "lower_mark_eV": null, "upper_mark_eV": -1.9}, "Se 4p": {"electrons_per_atom": 4.2, "centre_eV": -3.23, "lower_mark_eV": -7.2, "upper_mark_eV": -0.9}}, "shares_within_0.3_eV_of_the_valence_band_top_percent": {"Se 4p": 84, "As 4s": 7, "As 4p": 6, "the rest": 2}, "shares_within_0.3_eV_of_the_conduction_band_bottom_percent": {"As 4p": 50, "Se 4p": 36, "As 4s": 2, "the rest": 12}, "shares_of_the_highest_filled_state_percent": {"Se 4p": 86, "As 4s": 7, "As 4p": 5, "the rest": 2}, "shares_of_the_lowest_empty_state_percent": {"As 4p": 57, "Se 4p": 28, "As 4s": 1, "the rest": 13}}, "structure": {"cell": {"a": 15.691, "b": 3.849, "c": 12.05, "beta": 124.97}, "sites": [["As", "4i", 0.1293, 0, 0.4377], ["As", "4i", 0.1836, 0, 0.0597], ["Se", "4i", 0.1675, 0, 0.8498], ["Se", "4i", 0.2973, 0, 0.6496], ["Se", "4i", 0.4084, 0, 0.4375], ["Se", "4i", 0.467, 0, 0.0671]], "relaxed_in": "r²SCAN+rVV10", "starting_structure": "a guess, made by putting other elements into another crystal's structure, and relaxing or resizing it with learned potentials"}, "ground_state": {"method": "r²SCAN+rVV10", "program": "our DFT code", "energy_above_hull_meV_per_atom": 37, "magnetic_order": "none"}, "notes_on_the_results": {"notes": ["Part of As 4p lies far down, among the s bands, which pull its lower mark down to −10.9 eV, and can pull its centre too, which comes out at −4.43 eV, so neither is given as a value.", "The remaining notes are on the crystal's structure and ground state.", "Another structure of this formula, one from Alexandria in space group C2, lies 22 meV per atom below the crystal.", "At its size, the gap in r²SCAN+rVV10 is typically 20 to 40% too narrow, by our tests, and can be under half the real one."]}, "run_times": {"this_property": ["Our DFT code, r²SCAN+rVV10 single point with density of states (12 atoms, 8×8×8 k-mesh, 15×15×15 k-mesh for the density of states): 2.2 min on 16 vCPUs (AMD EPYC)."]}}